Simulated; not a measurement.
{"formula": "AgCuGa2O4", "space_group": "P-6m2", "property": "point defect", "of": {"defect": "Mg on Cu's site"}, "method": {"name": "HSE06 supercell at one k-point, with the atoms held where r²SCAN left them after a search in PBEsol, and corrected for its size", "program": "VASP 6.6.1, with our DFT code for the band gap and the permittivities, and pydefect 0.10.1 for the correction"}, "notes": ["Charges from +1 to −1 were calculated, in a supercell of 96 atoms whose images lie 10.3 Å apart. There, at one mean-value k-point, away from Γ, VASP relaxed seven defect structures with PBEsol, and then, with r²SCAN, the best at each charge that the defect held. A relaxation stops, often at its first step in the second functional, once it is predicted to gain under 4 meV more in the first or 8 meV in the second, and that gain is counted. One that runs out of steps may have up to 50 meV left. The size correction (after Kumagai and Oba) uses a static permittivity of 7.6 to 11.6 by axis.", "Only the nearest neighbours are listed, so longer bonds may be left out.", "A shallow level's depth isn't the hybrid's own, since the model takes its mass and permittivity from the study in r²SCAN.", "The remaining notes are on the crystal's structure and ground state.", "r²SCAN binds monovalent Cu in oxides too weakly against divalent Cu and the metal, by about 0.1 eV for each Cu atom in our test against measurement. So it makes Cu₂O unstable against CuO and Cu, though the real one is stable.", "r²SCAN puts Cu's and Ag's filled d levels too high, so such a compound's gap is typically 0.8 to 1.5 eV too narrow, and can close."], "caution": "Some of these results are doubtful; see the notes after them.", "structure": {"cell": {"a": 2.976, "c": 11.924}, "sites": [["Ag", "1a", 0, 0, 0], ["Cu", "1d", "1/3", "2/3", 0.5], ["Ga", "2i", "2/3", "1/3", 0.2605], ["O", "2g", 0, 0, 0.1763], ["O", "2h", "1/3", "2/3", 0.3449]], "relaxed_in": "r²SCAN", "starting_structure": "a calculated one from the Open Quantum Materials Database"}, "values": {"host_band_gap_eV": 1.64, "stable_charges": [1, 0], "transition_levels": [{"charges": "+1/0", "above_valence_band_eV": 1.58, "below_conduction_band_eV": 0.06, "kind": "shallow donor"}]}, "ground_state": {"method": "r²SCAN", "program": "our DFT code", "energy_above_hull_meV_per_atom": 31, "magnetic_order": "none"}, "notes_on_the_results": {"notes": ["VASP then ran HSE06 on two of the defect's structures and on the perfect cell, with the atoms held. Those are the states that were stable in r²SCAN or might become so, and the hybrid hasn't tested any other charge. The valence-band top is the perfect cell's highest level, moved by r²SCAN's step from its k-point to the true top, and the gap of 1.6 eV is HSE06's by our DFT code.", "As the Fermi level rises through the gap, the defect's charge goes from +1 to 0. (+1/0) is shallow: no deeper state of its electron was found, and a hydrogen-like model with a calculated band mass of 0.47 free-electron masses binds it by roughly 0.063 eV. No negative state was found to be stable in the gap.", "Counting from the valence-band top, the study from r²SCAN's energies, in the same gap, has (+1/0) shallow, about 0.063 eV from the conduction-band bottom by a hydrogen-like model.", "At a charge of +1, it has 2 O at 1.89 Å, where Cu had 2 O at 1.85 Å.", "In HSE06 some of the charge is in a band at a charge of 0, so that state is left out.", "At a charge of −1 the extra electrons spread widely from each of the search's usual starting structures that settled in PBEsol, whose conduction band lies too low. So two distorted starting structures were relaxed again at a k-point where that band lies 0.70 eV higher. None gave a settled structure with those electrons localised in the gap. A DX centre isn't ruled out.", "These further numbers aren't settled. A state at a charge of 0 isn't counted, since some of the charge is in a band. If it is counted, then by HSE06's own states, at +1 and 0, (+1/0) lies 0.18 eV inside the conduction band. The energy of so spread an electron depends on the cell. At its one k-point, the perfect crystal's lowest empty level lies 0.51 eV above the conduction-band bottom, and the electron gains up to 0.12 eV by exchange with itself."], "on_the_method": {"known_error": "Twenty donors' levels were 0.13 eV from measured ones on average, but the eight deeper than 0.1 eV were 0.3 off and the worst 1.2."}}, "run_times": {"this_property": ["Our DFT code, r²SCAN single point (8 atoms, 128 k-points): 8 s on 4 vCPUs (AMD EPYC).", "Our DFT code, HSE06 single point with band energies (8 atoms, 243 k-points, bands at 4 k-points): 70 s on 16 vCPUs (AMD EPYC).", "Our DFT code, r²SCAN single point with band energies (8 atoms, 300 k-points, bands at 4 k-points): 6 s on 4 vCPUs (AMD EPYC).", "Our DFT code, r²SCAN DFPT Γ-point phonons, permittivity and Born charges with their ground state (8 atoms, 363 k-points, further k-points of its own for the field's response): 34 s on 16 vCPUs (AMD EPYC).", "pydefect, finite-size charge corrections, 7 runs: 2 to 4 s each on 4 vCPUs (AMD EPYC), summing to 22 s.", "Its runs, timed or not, include those on the perfect crystal, and the semilocal search for the defect's structures."]}}